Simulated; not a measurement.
{"formula": "Cu3TaSe2S2", "space_group": "Cmm2", "property": "effective masses", "method": {"name": "r²SCAN without spin–orbit coupling or phonons, as the bare bands' conductivity masses, averaged over each edge's carriers at 300 K", "program": "The DFT code and BoltzTraP2 26.3.1", "known_error": "In our tests against HSE06 with spin–orbit coupling, r²SCAN's mean masses were 8% off for the electrons of 12 semiconductors and 13% off for the holes of nine, which were mostly too light."}, "notes": ["A carrier's mass is the harmonic mean over directions.", "The distance to the next band is the least at one k-point, among the states within 0.1 eV of the edge.", "Spin–orbit coupling on its heavy atoms can change the masses markedly.", "Coordinates of k are in the reciprocal axes of the conventional cell.", "The remaining notes are on the crystal's structure and ground state.", "r²SCAN puts Cu's and Ag's filled d levels too high, so such a compound's gap is typically 0.6 to 1.1 eV too narrow, and can close."], "structure": {"cell": {"a": 7.772, "b": 8.015, "c": 5.574}, "sites": [["Cu", "2a", 0, 0, 0], ["Cu", "4c", 0.25, 0.25, 0.4826], ["Ta", "2a", 0, 0, 0.4961], ["Se", "4d", 0.258, 0, 0.7446], ["S", "4e", 0, 0.2335, 0.2534]], "relaxed_in": "r²SCAN", "starting_structure": "a calculated one from the Materials Project"}, "values": {"electron_mass_mₑ": 1.2, "electron_masses_by_direction_mₑ": {"along a": 0.99, "along b": 1.2, "along c": 1.4}, "electron_density_of_states_mass_mₑ": 2.1, "effective_density_of_conduction_states_at_300_K_per_cm3": 7.7e+19, "conduction_bottom_at": "zone-boundary point k = (0, 0, 0.5)", "distance_to_the_next_conduction_band_eV": 0.46, "hole_mass_mₑ": 0.91, "hole_masses_by_direction_mₑ": {"along a": 0.87, "along b": 0.91, "along c": 0.97}, "hole_density_of_states_mass_mₑ": 1.2, "effective_density_of_valence_states_at_300_K_per_cm3": 3.5e+19, "valence_top_at": "zone-boundary point k = (0, 1, 0.5)", "distance_to_the_next_valence_band_eV": 0.0}, "ground_state": {"method": "r²SCAN", "program": "dft", "energy_above_hull_meV_per_atom": 0, "magnetic_order": "none"}, "run_times": {"this_property": ["r²SCAN single point with band energies, 2 runs (8 atoms, 48 k-points): 12 s (bands at 29 k-points) and 17 s (bands at 63 k-points) on 4 vCPUs (AMD EPYC).", "r²SCAN single point with band energies, 4 runs (8 atoms, 48 k-points): from 11 s (bands at 320 k-points) to 19 s (bands at 251 k-points) on 16 vCPUs, summing to 60 s.", "BoltzTraP2, band interpolation and Boltzmann transport (8 atoms, 6 bands, 595 irreducible k-points): 22 s on 4 vCPUs (AMD EPYC).", "Together these used 19 vCPU-minutes."]}}